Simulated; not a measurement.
{"formula": "SrLa2Ta2N6", "space_group": "I4/mmm", "property": "phonon spectrum", "method": {"name": "harmonic phonons by finite displacements in r²SCAN", "program": "The DFT code for the forces and phonopy 4.13 for the interpolation, with our own scripts for the force constants and sums", "known_error": "In our tests of r²SCAN on insulators without moments, the highest optical frequency at Γ, without any longitudinal shift, was typically 1.3% from the measured one (91 crystals) and the entropy at 298 K 1.2% (62), with nine in ten within about 6 and 4%, but one soft polar mode was 30% too low."}, "notes": ["The force constants are from frozen waves at 4 distinct wavevectors, on a superlattice that is at least 8 Å across.", "The LO–TO splitting is from Born charges and ε∞ found by perturbation theory with r²SCAN.", "The optical frequencies at Γ are without the shift of the longitudinal modes.", "The sums over the modes are given whether or not the crystal survives to each temperature, and leave out anharmonicity and thermal expansion.", "An instability between the calculated wavevectors could be missed, as could a weak one to a uniform strain.", "The Debye temperature is that of a Debye spectrum with the same mean frequency, and can lie far from the usual one, which rests on the sound waves.", "The dispersion's lines are in the reciprocal axes of the conventional cell, and run from Γ up to the wave that doubles the primitive cell. A point with * is interpolated, which is least sure for the lowest branches, and can make a real mode imaginary. At ζ = 0 the longitudinal modes have their shift for that direction. On a superlattice under 10 Å across, a low mode with * can be off by half or more, as one was in our test of HfVGe. Here the interpolation may well make the lowest modes too soft.", "Wavevectors q are in the reciprocal axes of the conventional cell.", "The values leave out spin–orbit coupling."], "caution": "Some of these results are doubtful; see the notes after them.", "values": {"has_imaginary_modes": false, "highest_frequency_cm-1": 907, "optical_frequencies_at_gamma_cm-1": [65, 65, 113, 113, 131, 132, 132, 140, 140, 144, 166, 187, 200, 200, 200, 200, 274, 274, 291, 307, 307, 332, 406, 468, 604, 604, 608, 608, 786, 792], "highest_longitudinal_frequency_at_gamma_cm-1": 844, "frequencies_at_zone_boundary_cm-1": {"q = (1/2, 1/2, 0)": [39, 76, 96, 98, 99, 102, 113, 130, 136, 143, 151, 155, 168, 175, 177, 179, 188, 263, 273, 287, 304, 361, 376, 385, 392, 501, 508, 539, 555, 686, 688, 906, 907], "q = (0, 0, 1)": [39, 39, 48, 48, 70, 99, 112, 112, 134, 134, 140, 140, 164, 194, 199, 199, 200, 200, 200, 274, 274, 287, 306, 306, 334, 468, 470, 604, 604, 608, 608, 787, 843], "q = (1/2, 0, 1/2)": [56, 84, 100, 105, 106, 109, 115, 116, 125, 127, 145, 152, 164, 188, 193, 235, 262, 289, 289, 356, 378, 407, 409, 413, 422, 444, 480, 550, 558, 694, 696, 849, 855]}, "dispersion_cm-1": {"(ζ, 0, 0)": {"ζ = 0": [0, 0, 0, 65, 65, 113, 120, 131, 132, 132, 140, 142, 144, 166, 187, 200, 200, 200, 273, 273, 291, 307, 307, 332, 406, 448, 468, 604, 604, 608, 728, 786, 792], "ζ = 1/2*": [58, 81, 103, 105, 106, 107, 115, 115, 126, 127, 144, 152, 166, 184, 196, 235, 263, 289, 289, 356, 379, 407, 409, 413, 422, 444, 480, 550, 558, 694, 696, 849, 855], "ζ = 1": [39, 39, 48, 48, 70, 99, 112, 112, 134, 134, 140, 140, 164, 194, 199, 199, 200, 200, 200, 274, 274, 287, 306, 306, 334, 468, 470, 604, 604, 608, 608, 787, 843]}, "(ζ, ζ, 0)": {"ζ = 0": [0, 0, 0, 65, 65, 113, 120, 131, 132, 132, 140, 142, 144, 166, 187, 200, 200, 200, 273, 273, 291, 307, 307, 332, 406, 448, 468, 604, 604, 608, 728, 786, 792], "ζ = 1/4*": [75, 76, 88, 100, 100, 103, 117, 127, 141, 144, 146, 148, 166, 183, 195, 246, 252, 257, 258, 260, 295, 370, 373, 393, 429, 477, 518, 560, 563, 684, 705, 837, 851], "ζ = 1/2": [39, 76, 96, 98, 99, 102, 113, 130, 136, 143, 151, 155, 168, 175, 177, 179, 188, 263, 273, 287, 304, 361, 376, 385, 392, 501, 508, 539, 555, 686, 688, 906, 907]}, "(0, 0, ζ)": {"ζ = 0": [0, 0, 0, 65, 65, 113, 113, 131, 132, 132, 140, 140, 166, 187, 197, 200, 200, 200, 200, 273, 273, 291, 307, 307, 332, 468, 471, 604, 604, 608, 608, 786, 844], "ζ = 1/2*": [22, 22, 42, 59, 59, 113, 113, 118, 133, 133, 140, 140, 165, 191, 198, 199, 199, 200, 200, 274, 274, 289, 307, 307, 333, 468, 470, 604, 604, 608, 608, 786, 844], "ζ = 1": [39, 39, 48, 48, 70, 99, 112, 112, 134, 134, 140, 140, 164, 194, 199, 199, 200, 200, 200, 274, 274, 287, 306, 306, 334, 468, 470, 604, 604, 608, 608, 787, 843]}}, "density_of_states": {"bin_width_cm-1": 50, "percent_of_modes": [1, 12, 22, 12, 4, 11, 4, 8, 5, 3, 5, 4, 1, 5, 1, 1, 2, 3, 0]}, "mean_frequency_cm-1": 309, "mean_frequency_by_element_cm-1": {"Sr": 139, "La": 128, "Ta": 174, "N": 442}, "debye_temperature_of_the_mean_frequency_K": 593, "widest_gap_cm-1": 51, "branch_groups": [{"branches": 31, "range_cm-1": [0, 728], "kinetic_energy_percent": {"N": 52, "La": 19, "Ta": 19}}, {"branches": 2, "range_cm-1": [779, 907], "kinetic_energy_percent": {"N": 98}}], "zero_point_energy_meV_per_atom": 57.5, "vibrational_free_energy_meV_per_atom": {"50 K": 57, "100 K": 55, "200 K": 42, "298 K": 21, "600 K": -82, "1000 K": -275}, "vibrational_entropy_J_per_K_mol_atoms": {"50 K": 2.2, "100 K": 7.4, "200 K": 17.0, "298 K": 24.5, "600 K": 39.8, "1000 K": 52.1}, "isochoric_heat_capacity_J_per_K_mol_atoms": {"50 K": 4.8, "100 K": 10.6, "200 K": 17.0, "298 K": 20.1, "600 K": 23.4, "1000 K": 24.3}, "isochoric_specific_heat_at_298_K_J_per_g_K": 0.273, "mean_on_site_force_constant_N_per_m": {"Sr": 109, "La": 160, "Ta": 461, "N": 199}, "rms_displacement_along_one_axis_at_298_K_Å": null, "rms_displacement_along_one_axis_at_0_K_Å": null, "rms_displacement_by_axis_at_298_K_Å": null}, "structure": {"cell": {"a": 4.079, "c": 20.369}, "sites": [["Sr", "2a", 0, 0, 0], ["La", "4e", 0, 0, 0.1794], ["Ta", "4e", 0, 0, 0.3957], ["N", "4e", 0, 0, 0.3021], ["N", "8g", 0, 0.5, 0.0895]], "relaxed_in": "r²SCAN", "starting_structure": "a calculated one, made by putting other elements into a structure from the Materials Project or the Crystallography Open Database and relaxing it with the learned potential PET-OMat"}, "ground_state": {"method": "r²SCAN", "program": "dft", "energy_above_hull_meV_per_atom": 0, "magnetic_order": "none"}, "notes_on_the_results": {"notes": ["No mode is imaginary at the wavevectors that were calculated. Between them the interpolation dips to 15i cm⁻¹ in a few modes, which is probably its own error.", "The zone's boundary is listed only where a wave doubles the cell. The softest mode there has 81% of its kinetic energy on N and 12% on Ta. N moves furthest.", "The displacements are unsettled and may be far off, and the sums at 50 to 200 K are less sure than the rest, since they rest on the longest waves, which the interpolation makes too soft.", "The remaining notes are on the crystal's structure and ground state.", "In r²SCAN, a gap as narrow as this crystal's is often half the real one, or less."]}, "run_times": {"this_property": ["r²SCAN single point (11 atoms, 392 k-points): 19 s on 4 vCPUs (AMD EPYC).", "r²SCAN single point, 33 runs: from 16 s (11 atoms, 392 k-points) to 43 s (22 atoms, 196 k-points) on 16 vCPUs (AMD EPYC), summing to 16 min.", "r²SCAN DFPT permittivity and Born charges with their ground state (11 atoms, 243 k-points, further k-points of its own for the field's response): 31 s on 16 vCPUs (AMD EPYC).", "phonopy, phonon spectrum and thermal properties from given force constants (11 atoms): 4 s on 4 vCPUs (AMD EPYC).", "phonopy, phonon density of states from given force constants (11 atoms): 2 s on 4 vCPUs (AMD EPYC).", "phonopy, phonon dispersion from given force constants (11 atoms): 2 s on 4 vCPUs (AMD EPYC).", "Together these used 4.5 vCPU-hours."]}}